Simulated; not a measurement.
{"series": "The residual resistivity of NiAl (CsCl type) with Al on sites of Ni", "what_changes": "their number", "about": "These values are gathered from the members' own records, and the series may have further members that aren't given here. A pair of members is compared in the methods that have both. The methods disagree on it if two put it in opposite orders, each by more than any stated margin, and it's otherwise too close to tell if one is within that margin. Signs are counted likewise. A percentage is null where the mean size is within the margin. Agreement between methods doesn't show that they're right.", "quantities": [{"quantity": "the residual resistivity, in µΩ·cm", "methods_and_checks": ["The Kubo–Greenwood formula on plane-wave DFT in VASP, with our own extrapolation from an added scattering rate η to none, in three random supercells of about 200 sites, with their atoms at rest after relaxations by a learned potential and then PBEsol. The cells' scatter leaves a value unsure by several per cent or more, in all the methods alike, so close members' order is unsure. We didn't calculate whether a crystal would hold so much disorder. We compared about 680 of our results with about 3 defects for each 100 sites, in PBEsol, with the dilute limit by another method and program, which they needn't match exactly. In hosts with ample carriers, about 530 defects with no spin gave a median of 0.99 times that limit, with four fifths between 0.78 and 1.22 times, and all between 0.3 and 2.5. Another 70 weak scatterers, whose limit is under 5 µΩ·cm, gave 0.8 to 2.3 times, and 34 that were run with spin 0.2 to 1.9. In semimetals and other hosts with few carriers, 46 gave 0.1 to 3.3 times. That leaves out the cases that we call unresolved and ten whose guests lay in another place, and no larger amount was compared. The functionals share these errors, so their spread is no bound on them. This method narrowly passed its lab check on crystals. r²SCAN (or PBEsol, for three with moments) was off by a factor of 1.32 on average, where our limit for passing is 1.35, against the measured residual resistivities of 21 crystals with 2 to 26% of vacancies or solutes. It gave 0.6 to 1.3 times the measured value, but 3.5 times for one nitride whose perfect crystal is unstable. It put in the right order all ten pairs that differ only in amount, and whose measured values differ by over 20%. None had interstitials or exchanged atoms, and none was of NiAl, TiN, Ru, Mo, Rh or Ir."], "members": [{"member": "2.8 for each 100 of all its sites, which is 6% of its Ni sites", "r²SCAN": 6.6, "PBEsol": 6.4, "LDA": 6.2}, {"member": "6.1 for each 100 of all its sites, which is 12% of its Ni sites", "r²SCAN": 15.0, "PBEsol": 14.0, "LDA": 13.5}, {"member": "11.8 for each 100 of all its sites, which is 24% of its Ni sites", "note": "A cell changed its shape by 6%, which a film's surroundings might not allow.", "r²SCAN": 43.9, "PBEsol": 42.4, "LDA": 41.5}], "agreement": {"margin": 2.0, "all methods": {"on_each_member's_sign": {"agree": 3, "disagree": 0}, "on_each_pair's_order": {"agree": 3, "disagree": 0}}, "PBEsol against r²SCAN": {"on_each_member's_sign": {"agree": 3, "disagree": 0}, "on_each_pair's_order": {"agree": 3, "disagree": 0}, "mean_difference": -0.9, "mean_absolute_difference_as_percent_of_the_mean_size": 4.1, "mean_absolute_difference_in_changes_between_members_as_percent_of_their_mean_size": 3.5}, "LDA against r²SCAN": {"on_each_member's_sign": {"agree": 3, "disagree": 0}, "on_each_pair's_order": {"agree": 3, "disagree": 0}, "mean_difference": -1.43, "mean_absolute_difference_as_percent_of_the_mean_size": 6.6, "mean_absolute_difference_in_changes_between_members_as_percent_of_their_mean_size": 5.4}}}]}